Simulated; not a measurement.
{"series": "a molecule that passivates one dangling bond and frees an H atom (at H100, a dangling bond on Ge, backed by two O and one Ge) in a stack of GeO₂ on Ge(001) (model 2), by the molecule", "what_changes": "the molecule", "about": "These values are gathered from the members' own records, and the series may have further members that aren't given here. A pair of members is compared in the methods that have both. The methods disagree on it if two put it in opposite orders, each by more than any stated margin, and it's otherwise too close to tell if one is within that margin. Signs are counted likewise. A percentage is null where the mean size is within the margin. Agreement between methods doesn't show that they're right.", "quantities": [{"quantity": "the barrier from the start, in eV", "methods_and_checks": ["Plane-wave PAW DFT, with waves that fade out about a cutoff of 510 eV and end at 561, the one k-point (¼, ¼, ¼) and 0.01 eV of Gaussian smearing. A learned potential proposed each route, and r²SCAN and HSE06 each relaxed its ends and its elastic band, unless a member's note says otherwise. The other hybrids are single points on HSE06's path, and the other functionals on r²SCAN's. Each member has its own lowest route, so the partner atoms can differ, as well as what the series changes. A route has a start and an end. Each is this route's own local minimum, with the reactants or the products side by side, and their lowest form can lie well under it. A site alone was relaxed once from the clean stack's structure, with no search for lower forms. Against 10 measured activation energies of H₂'s reaction with dangling bonds and of the H's loss, with zero-point terms, HSE06 was 0.35 eV off on average (16% of their size). That missed our marks, but beat predicting no change between like cases. The others' mean misses were: HISS 0.36 eV (17%), r²SCAN 0.39 eV (18%). At the Si and Ge of a channel, its barriers counted from H₂ in the gas were on average 0.33 eV too low (21%), and its energies to free an H atom 0.48 eV too high (18%). Some of the measured barriers count from H₂ dissolved in the oxide, which could move that first error by 0.1 eV (6%) either way. Those are all in Si, SiGe, SiC or SiO₂, and no other material's, passivant's or step's energy was checked."], "members": [{"member": "HCl", "note": "In HSE06 and r²SCAN the H that is given off ends bonded to O185, and not as a free atom. In HSE06 and r²SCAN an atom over 5 Å away moves by over 0.4 Å between the ends, so the energies may include a change in the stack itself. In HSE06 and r²SCAN the start lies under 0.03 eV below the top, and so is hardly a minimum.", "HSE06": 0.02, "HISS": 0.07, "LC-ωPBE": 0.1, "r²SCAN": 0.01, "r²SCAN+rVV10": 0.01, "RPBE": 0.0}, {"member": "HF", "note": "In HSE06 and r²SCAN the program warned that an end may lie above its minimum, which would make the barrier from it too low. In HSE06 the path passes a well of at least 0.51 eV, so it is more than one step, and only one of its tops was climbed. In HSE06 the path dips at least 0.51 eV under its start on that side of the top, so the barrier from that dip is higher. In r²SCAN the path passes a well of at least 0.58 eV, so it is more than one step, and only one of its tops was climbed. In r²SCAN the path dips at least 0.58 eV under its start on that side of the top, so the barrier from that dip is higher."}, {"member": "H₂", "note": "In r²SCAN another route's end, with the products placed otherwise, lies 0.55 eV under this one's, so the barrier from there is that much higher.", "HSE06": 1.27, "HISS": 1.14, "LC-ωPBE": 1.08, "r²SCAN": 1.33, "r²SCAN+rVV10": 1.32, "RPBE": 1.56}, {"member": "H₂O", "note": "In HSE06 and r²SCAN the H that is given off ends bonded to Ge96, and not as a free atom. In HSE06 and r²SCAN the program warned that an end may lie above its minimum, which would make the barrier from it too low. In HSE06 an atom over 5 Å away moves by over 0.4 Å between the ends, so the energies may include a change in the stack itself. In HSE06 the path passes a well of at least 0.61 eV, so it is more than one step, and only one of its tops was climbed. In HSE06 the path dips at least 0.61 eV under its start on that side of the top, so the barrier from that dip is higher. In r²SCAN the path passes a well of at least 0.65 eV, so it is more than one step, and only one of its tops was climbed. In r²SCAN the path dips at least 0.65 eV under its start on that side of the top, so the barrier from that dip is higher.", "HSE06": 1.49, "HISS": 1.34, "LC-ωPBE": 1.2, "r²SCAN": 1.4, "r²SCAN+rVV10": 1.4, "RPBE": 1.65}, {"member": "NH₃", "note": "In r²SCAN the step between the relaxed ends differs from its name, as Ge99–N193 is bonded at both ends. In r²SCAN the H that is given off ends bonded to O165, and not as a free atom. The hybrids' values are single points on r²SCAN's path. In HSE06, HISS, r²SCAN, r²SCAN+rVV10 and RPBE throughout the step a carrier stays in the stack's own bands, or on atoms further from the site, so the reacting atoms have another charge than the cell's, and the energies have no correction.", "HSE06": 1.54, "HISS": 1.63, "r²SCAN": 1.52, "r²SCAN+rVV10": 1.51, "RPBE": 1.49}]}, {"quantity": "the top's height over the separated reactants, with the site neutral, any molecule in the gas and any carrier at the band edge of Ge, in eV", "methods_and_checks": ["Plane-wave PAW DFT, with waves that fade out about a cutoff of 510 eV and end at 561, the one k-point (¼, ¼, ¼) and 0.01 eV of Gaussian smearing. A learned potential proposed each route, and r²SCAN and HSE06 each relaxed its ends and its elastic band, unless a member's note says otherwise. The other hybrids are single points on HSE06's path, and the other functionals on r²SCAN's. Each member has its own lowest route, so the partner atoms can differ, as well as what the series changes. A route has a start and an end. Each is this route's own local minimum, with the reactants or the products side by side, and their lowest form can lie well under it. A site alone was relaxed once from the clean stack's structure, with no search for lower forms. Against 10 measured activation energies of H₂'s reaction with dangling bonds and of the H's loss, with zero-point terms, HSE06 was 0.35 eV off on average (16% of their size). That missed our marks, but beat predicting no change between like cases. The others' mean misses were: HISS 0.36 eV (17%), r²SCAN 0.39 eV (18%). At the Si and Ge of a channel, its barriers counted from H₂ in the gas were on average 0.33 eV too low (21%), and its energies to free an H atom 0.48 eV too high (18%). Some of the measured barriers count from H₂ dissolved in the oxide, which could move that first error by 0.1 eV (6%) either way. Those are all in Si, SiGe, SiC or SiO₂, and no other material's, passivant's or step's energy was checked."], "members": [{"member": "HCl", "note": "In HSE06 and r²SCAN the H that is given off ends bonded to O185, and not as a free atom. In HSE06 and r²SCAN an atom over 5 Å away moves by over 0.4 Å between the ends, so the energies may include a change in the stack itself. In HSE06 and r²SCAN the start lies under 0.03 eV below the top, and so is hardly a minimum.", "HSE06": 0.75, "HISS": 0.71, "LC-ωPBE": 0.78, "r²SCAN": 0.43, "r²SCAN+rVV10": 0.12, "RPBE": 1.35}, {"member": "HF", "note": "In HSE06 and r²SCAN the program warned that an end may lie above its minimum, which would make the barrier from it too low. In HSE06 the path passes a well of at least 0.51 eV, so it is more than one step, and only one of its tops was climbed. In HSE06 the path dips at least 0.51 eV under its start on that side of the top, so the barrier from that dip is higher. In r²SCAN the path passes a well of at least 0.58 eV, so it is more than one step, and only one of its tops was climbed. In r²SCAN the path dips at least 0.58 eV under its start on that side of the top, so the barrier from that dip is higher."}, {"member": "H₂", "note": "In r²SCAN another route's end, with the products placed otherwise, lies 0.55 eV under this one's, so the barrier from there is that much higher.", "HSE06": 1.41, "HISS": 1.25, "LC-ωPBE": 1.2, "r²SCAN": 1.39, "r²SCAN+rVV10": 1.27, "RPBE": 1.93}, {"member": "H₂O", "note": "In HSE06 and r²SCAN the H that is given off ends bonded to Ge96, and not as a free atom. In HSE06 and r²SCAN the program warned that an end may lie above its minimum, which would make the barrier from it too low. In HSE06 an atom over 5 Å away moves by over 0.4 Å between the ends, so the energies may include a change in the stack itself. In HSE06 the path passes a well of at least 0.61 eV, so it is more than one step, and only one of its tops was climbed. In HSE06 the path dips at least 0.61 eV under its start on that side of the top, so the barrier from that dip is higher. In r²SCAN the path passes a well of at least 0.65 eV, so it is more than one step, and only one of its tops was climbed. In r²SCAN the path dips at least 0.65 eV under its start on that side of the top, so the barrier from that dip is higher.", "HSE06": 1.57, "HISS": 1.39, "LC-ωPBE": 1.33, "r²SCAN": 1.26, "r²SCAN+rVV10": 1.03, "RPBE": 2.23}]}, {"quantity": "the reaction energy between the separated reactants and products, in eV", "methods_and_checks": ["Plane-wave PAW DFT, with waves that fade out about a cutoff of 510 eV and end at 561, the one k-point (¼, ¼, ¼) and 0.01 eV of Gaussian smearing. A learned potential proposed each route, and r²SCAN and HSE06 each relaxed its ends and its elastic band, unless a member's note says otherwise. The other hybrids are single points on HSE06's path, and the other functionals on r²SCAN's. Each member has its own lowest route, so the partner atoms can differ, as well as what the series changes. A route has a start and an end. Each is this route's own local minimum, with the reactants or the products side by side, and their lowest form can lie well under it. A site alone was relaxed once from the clean stack's structure, with no search for lower forms. Against 10 measured activation energies of H₂'s reaction with dangling bonds and of the H's loss, with zero-point terms, HSE06 was 0.35 eV off on average (16% of their size). That missed our marks, but beat predicting no change between like cases. The others' mean misses were: HISS 0.36 eV (17%), r²SCAN 0.39 eV (18%). At the Si and Ge of a channel, its barriers counted from H₂ in the gas were on average 0.33 eV too low (21%), and its energies to free an H atom 0.48 eV too high (18%). Some of the measured barriers count from H₂ dissolved in the oxide, which could move that first error by 0.1 eV (6%) either way. Those are all in Si, SiGe, SiC or SiO₂, and no other material's, passivant's or step's energy was checked."], "members": [{"member": "HCl", "note": "In HSE06 and r²SCAN the H that is given off ends bonded to O185, and not as a free atom. In HSE06 and r²SCAN an atom over 5 Å away moves by over 0.4 Å between the ends, so the energies may include a change in the stack itself. In HSE06 and r²SCAN the start lies under 0.03 eV below the top, and so is hardly a minimum.", "HSE06": 1.29, "HISS": 1.09, "LC-ωPBE": 1.0, "r²SCAN": 1.18, "r²SCAN+rVV10": 0.93, "RPBE": 2.02}, {"member": "HF", "note": "In HSE06 and r²SCAN the program warned that an end may lie above its minimum, which would make the barrier from it too low. In HSE06 the path passes a well of at least 0.51 eV, so it is more than one step, and only one of its tops was climbed. In HSE06 the path dips at least 0.51 eV under its start on that side of the top, so the barrier from that dip is higher. In r²SCAN the path passes a well of at least 0.58 eV, so it is more than one step, and only one of its tops was climbed. In r²SCAN the path dips at least 0.58 eV under its start on that side of the top, so the barrier from that dip is higher.", "HSE06": 0.98, "HISS": 0.84, "LC-ωPBE": 0.72, "r²SCAN": 0.89, "r²SCAN+rVV10": 0.79, "RPBE": 1.37}, {"member": "H₂", "note": "In r²SCAN another route's end, with the products placed otherwise, lies 0.55 eV under this one's, so the barrier from there is that much higher.", "HSE06": 1.3, "HISS": 1.16, "LC-ωPBE": 1.09, "r²SCAN+rVV10": 1.4, "RPBE": 1.67}]}, {"quantity": "the reverse barrier, in eV", "methods_and_checks": ["Plane-wave PAW DFT, with waves that fade out about a cutoff of 510 eV and end at 561, the one k-point (¼, ¼, ¼) and 0.01 eV of Gaussian smearing. A learned potential proposed each route, and r²SCAN and HSE06 each relaxed its ends and its elastic band, unless a member's note says otherwise. The other hybrids are single points on HSE06's path, and the other functionals on r²SCAN's. Each member has its own lowest route, so the partner atoms can differ, as well as what the series changes. A route has a start and an end. Each is this route's own local minimum, with the reactants or the products side by side, and their lowest form can lie well under it. A site alone was relaxed once from the clean stack's structure, with no search for lower forms. Against 10 measured activation energies of H₂'s reaction with dangling bonds and of the H's loss, with zero-point terms, HSE06 was 0.35 eV off on average (16% of their size). That missed our marks, but beat predicting no change between like cases. The others' mean misses were: HISS 0.36 eV (17%), r²SCAN 0.39 eV (18%). At the Si and Ge of a channel, its barriers counted from H₂ in the gas were on average 0.33 eV too low (21%), and its energies to free an H atom 0.48 eV too high (18%). Some of the measured barriers count from H₂ dissolved in the oxide, which could move that first error by 0.1 eV (6%) either way. Those are all in Si, SiGe, SiC or SiO₂, and no other material's, passivant's or step's energy was checked."], "members": [{"member": "HF", "note": "In HSE06 and r²SCAN the program warned that an end may lie above its minimum, which would make the barrier from it too low. In HSE06 the path passes a well of at least 0.51 eV, so it is more than one step, and only one of its tops was climbed. In HSE06 the path dips at least 0.51 eV under its start on that side of the top, so the barrier from that dip is higher. In r²SCAN the path passes a well of at least 0.58 eV, so it is more than one step, and only one of its tops was climbed. In r²SCAN the path dips at least 0.58 eV under its start on that side of the top, so the barrier from that dip is higher.", "HSE06": 0.74, "HISS": 0.95, "LC-ωPBE": 1.12, "r²SCAN": 0.62, "r²SCAN+rVV10": 0.62, "RPBE": 0.48}, {"member": "H₂", "note": "In r²SCAN another route's end, with the products placed otherwise, lies 0.55 eV under this one's, so the barrier from there is that much higher.", "HSE06": 0.03, "HISS": 0.02, "LC-ωPBE": 0.05, "r²SCAN": 0.04, "r²SCAN+rVV10": 0.04, "RPBE": 0.04}, {"member": "NH₃", "note": "In r²SCAN the step between the relaxed ends differs from its name, as Ge99–N193 is bonded at both ends. In r²SCAN the H that is given off ends bonded to O165, and not as a free atom. The hybrids' values are single points on r²SCAN's path. In HSE06, HISS, r²SCAN, r²SCAN+rVV10 and RPBE throughout the step a carrier stays in the stack's own bands, or on atoms further from the site, so the reacting atoms have another charge than the cell's, and the energies have no correction.", "HSE06": 1.05, "HISS": 1.13, "r²SCAN": 1.05, "r²SCAN+rVV10": 1.06, "RPBE": 1.0}], "agreement": {"margin": 0.05, "all methods": {"on_each_member's_sign": {"agree": 2, "disagree": 0, "too_close_to_tell": 1}, "on_each_pair's_order": {"agree": 3, "disagree": 0}}, "HISS against HSE06": {"on_each_member's_sign": {"agree": 2, "disagree": 0, "too_close_to_tell": 1}, "on_each_pair's_order": {"agree": 3, "disagree": 0}, "mean_difference": 0.0933, "mean_absolute_difference_as_percent_of_the_mean_size": 16.5, "mean_absolute_difference_in_changes_between_members_as_percent_of_their_mean_size": 21.6}, "r²SCAN against HSE06": {"on_each_member's_sign": {"agree": 2, "disagree": 0, "too_close_to_tell": 1}, "on_each_pair's_order": {"agree": 3, "disagree": 0}, "mean_difference": -0.0367, "mean_absolute_difference_as_percent_of_the_mean_size": 7.1, "mean_absolute_difference_in_changes_between_members_as_percent_of_their_mean_size": 12.7}, "r²SCAN+rVV10 against HSE06": {"on_each_member's_sign": {"agree": 2, "disagree": 0, "too_close_to_tell": 1}, "on_each_pair's_order": {"agree": 3, "disagree": 0}, "mean_difference": -0.0333, "mean_absolute_difference_as_percent_of_the_mean_size": 7.7, "mean_absolute_difference_in_changes_between_members_as_percent_of_their_mean_size": 12.7}, "RPBE against HSE06": {"on_each_member's_sign": {"agree": 2, "disagree": 0, "too_close_to_tell": 1}, "on_each_pair's_order": {"agree": 3, "disagree": 0}, "mean_difference": -0.1, "mean_absolute_difference_as_percent_of_the_mean_size": 17.6, "mean_absolute_difference_in_changes_between_members_as_percent_of_their_mean_size": 26.5}, "LC-ωPBE against HSE06": {"on_each_member's_sign": {"agree": 1, "disagree": 0, "too_close_to_tell": 1}, "on_each_pair's_order": {"agree": 1, "disagree": 0}, "mean_difference": 0.2, "mean_absolute_difference_as_percent_of_the_mean_size": 51.9, "mean_absolute_difference_in_changes_between_members_as_percent_of_their_mean_size": 50.7}}}, {"quantity": "the reaction energy, in eV", "methods_and_checks": ["Plane-wave PAW DFT, with waves that fade out about a cutoff of 510 eV and end at 561, the one k-point (¼, ¼, ¼) and 0.01 eV of Gaussian smearing. A learned potential proposed each route, and r²SCAN and HSE06 each relaxed its ends and its elastic band, unless a member's note says otherwise. The other hybrids are single points on HSE06's path, and the other functionals on r²SCAN's. Each member has its own lowest route, so the partner atoms can differ, as well as what the series changes. A route has a start and an end. Each is this route's own local minimum, with the reactants or the products side by side, and their lowest form can lie well under it. A site alone was relaxed once from the clean stack's structure, with no search for lower forms. Against 10 measured activation energies of H₂'s reaction with dangling bonds and of the H's loss, with zero-point terms, HSE06 was 0.35 eV off on average (16% of their size). That missed our marks, but beat predicting no change between like cases. The others' mean misses were: HISS 0.36 eV (17%), r²SCAN 0.39 eV (18%). At the Si and Ge of a channel, its barriers counted from H₂ in the gas were on average 0.33 eV too low (21%), and its energies to free an H atom 0.48 eV too high (18%). Some of the measured barriers count from H₂ dissolved in the oxide, which could move that first error by 0.1 eV (6%) either way. Those are all in Si, SiGe, SiC or SiO₂, and no other material's, passivant's or step's energy was checked."], "members": [{"member": "HF", "note": "In HSE06 and r²SCAN the program warned that an end may lie above its minimum, which would make the barrier from it too low. In HSE06 the path passes a well of at least 0.51 eV, so it is more than one step, and only one of its tops was climbed. In HSE06 the path dips at least 0.51 eV under its start on that side of the top, so the barrier from that dip is higher. In r²SCAN the path passes a well of at least 0.58 eV, so it is more than one step, and only one of its tops was climbed. In r²SCAN the path dips at least 0.58 eV under its start on that side of the top, so the barrier from that dip is higher.", "HSE06": 1.1, "HISS": 0.99, "LC-ωPBE": 0.84, "r²SCAN": 1.05, "r²SCAN+rVV10": 1.03, "RPBE": 1.28}, {"member": "H₂", "note": "In r²SCAN another route's end, with the products placed otherwise, lies 0.55 eV under this one's, so the barrier from there is that much higher.", "HISS": 1.12, "LC-ωPBE": 1.04, "r²SCAN": 1.29, "r²SCAN+rVV10": 1.28, "RPBE": 1.51}, {"member": "NH₃", "note": "In r²SCAN the step between the relaxed ends differs from its name, as Ge99–N193 is bonded at both ends. In r²SCAN the H that is given off ends bonded to O165, and not as a free atom. The hybrids' values are single points on r²SCAN's path. In HSE06, HISS, r²SCAN, r²SCAN+rVV10 and RPBE throughout the step a carrier stays in the stack's own bands, or on atoms further from the site, so the reacting atoms have another charge than the cell's, and the energies have no correction.", "HSE06": 0.49, "HISS": 0.51, "r²SCAN": 0.46, "r²SCAN+rVV10": 0.45, "RPBE": 0.48}]}]}